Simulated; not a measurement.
{"formula": "Ni2N", "space_group": "P4/mmm", "property": "optical response and colour of a metal", "method": {"name": "r²SCAN", "program": "dft", "known_error": "In our tests on 21 metals, its reflectance near 633 nm missed the measured one by 4 percentage points in the median, but by 19 to 28 in copper, TiN and AuAl₂, and in an earlier test by 38 in VN."}, "notes": ["The spectrum is that of independent particles, without local fields or spin–orbit coupling. The free electrons' damping isn't calculated, but taken as 0.1 eV. The transitions between bands are smeared by 0.1 eV, and their lifetimes, which would smooth peaks and dips, are left out.", "A reflectance is a flat surface's at normal incidence, and the colour is that of its mirror reflection in daylight. They and ε are means over polarisations. The film is free-standing and has that mean ε, and the sunlight is AM1.5G. The sphere is far smaller than the wavelength, and a value for a range is a mean over photon energy. The dip is the lowest clear local minimum from 390 to 750 nm, and its place is only rough.", "The lowest plasmon is taken as the first energy at which ε₁ rises through zero with an ε₂ under 2, or under 5 if that zero is sharp. The strongest peak of energy loss can lie far higher. Over 8 eV ε₁ often grazes zero, so the plasmon can be many eV wide, and another zero could have counted. Its energy hasn't been tested against measurement."], "structure": {"cell": {"a": 2.778, "c": 3.628}, "sites": [["Ni", "1a", 0, 0, 0], ["Ni", "1d", 0.5, 0.5, 0.5], ["N", "1b", 0, 0, 0.5]], "relaxed_in": "r²SCAN", "starting_structure": "a calculated one from the Open Quantum Materials Database"}, "values": {"unscreened_plasma_energy_of_free_electrons_eV": 5.0, "least_unscreened_plasma_energy_over_polarisations_eV": 4.43, "polarisation_of_plasmon_and_onset": "along c", "lowest_plasmon_eV": 10.78, "interband_onset_eV": null, "reflectance_percent": {"450 nm": 42, "550 nm": 56, "633 nm": 48, "650 nm": 48}, "permittivity_at_633_nm": {"ε1": 1.8, "ε2": 15}, "dip_in_reflectance": {"wavelength_nm": 440, "reflectance_percent": 41}, "interband_ε2": {"0.5 eV": 29, "0.75 eV": 27, "1 eV": 18, "1.25 eV": 21, "1.5 eV": 19, "2 eV": 15, "3 eV": 13, "5 eV": 5.7}, "colour_CIELAB": {"L*": 78, "a*": -9, "b*": 9, "C*": 12}, "sunlight_absorbed_by_an_opaque_piece_percent": 43, "daylight_through_a_10_nm_film_percent": 26, "width_of_hyperbolic_range_eV": 0.0, "absorption_of_a_small_sphere_in_water_um2_per_um3": {"400 to 700 nm": 19, "700 to 1350 nm": 7.2}, "mean_interband_ε2_from_800_to_2500_nm": 23}, "ground_state": {"method": "r²SCAN", "program": "dft", "energy_above_hull_meV_per_atom": 95, "magnetic_order": "none"}, "notes_on_the_results": {"notes": ["The free electrons' plasma energy is 5.00 eV (4.4 across c and 6.0 along c). The plasmon is given for light polarised along c, where the crystal conducts best. That polarisation's ε₁ first rises through zero at 1.56 eV, but with an ε₂ of 15 that is too damped to count as a plasmon. The lowest zero that is sharp, or has little loss, is the plasmon at 10.78 eV. By axis, the lowest plasmons are: 3.92 eV (a zero at 1.12 eV is too damped) across c and none under 8 eV (a zero at 1.56 eV is too damped) along c.", "Up to 8 eV, the mean ε₂ of the transitions between bands has local peaks of 20 at 2.2 eV, 13 at 3.0 eV and 9.5 at 4.4 eV. For light polarised along c, the ε₂ of the transitions between bands is already over 1 at 0.3 eV, the lowest energy that is looked at, so no onset is given. A clear window, in which it stays under 1 just above the plasmon, is looked for only where the plasmon lies under 5 eV.", "At 633 nm, by axis, ε is −0.36 + 15i across c and 6.1 + 15i along c. Depending on the polarisation, it reflects 50% across c and 44% along c, a contrast of 6 points.", "Between 0.5 and 5 eV, a small sphere of it in water absorbs with its most prominent peak at 3.79 eV, where its cross-section for each volume is 62 μm² per μm³ and ε is −1.8 + 5.1i for the polarisation that absorbs most. By 5 eV that cross-section has risen further, to 77. The sphere's plasmon needs ε₁ near −3.5 and a small ε₂.", "From 1.57 eV to 1.97 eV, ε₁ is negative for one polarisation and positive for another, and that is the widest of several such stretches. But to count as hyperbolic it has to be larger in size than ε₂ in both, and no such range is 0.05 eV wide. Within that stretch it comes nearest at 1.81 eV, where ε is −3.2 + 17i across c and 2.5 + 13i along c."]}, "run_times": {"this_property": ["r²SCAN single point with independent-particle optics (3 atoms, 1,936 k-points, 21 empty bands): 5.7 min on 4 vCPUs (AMD EPYC)."]}}